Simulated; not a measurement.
{"formula": "LaNi2Al2", "space_group": "P4/nmm", "property": "electric field gradients and quadrupole couplings", "method": {"name": "r²SCAN", "program": "our DFT code", "known_error": "In our tests on 74 crystals, 83 quadrupole couplings of various elements lay typically 10% from the measured ones, and within 25% four times in five, though small ones can be far off."}, "notes": ["The gradients are for atoms at rest. Vzz is the tensor's principal value of largest size. A coupling is the size of eQVzz/h, for the isotope's tabulated quadrupole moment Q (Stone, IAEA, INDC(NDS)-0833, 2021). A site's number counts its element's sites in the structure's order."], "caution": "Some of these results are doubtful; see the notes after them.", "structure": {"origin_choice": 2, "cell": {"a": 4.254, "c": 9.732}, "sites": [["La", "2c", 0.25, 0.25, 0.2423], ["Ni", "2a", 0.75, 0.25, 0], ["Ni", "2c", 0.25, 0.25, 0.6312], ["Al", "2b", 0.75, 0.25, 0.5], ["Al", "2c", 0.25, 0.25, 0.8856]], "relaxed_in": "r²SCAN", "starting_structure": "a calculated one from the Alexandria database"}, "values": {"sites": {"La": {"Vzz_1e21_V_per_m2": 2.57, "asymmetry": 0.0, "isotope": "139La", "quadrupole_coupling_size_MHz": 12.8, "highest_NQR_line_MHz": 2.74}, "Ni1": {"Vzz_1e21_V_per_m2": 3.22, "asymmetry": 0.0, "isotope": "61Ni", "quadrupole_coupling_size_MHz": 12.6, "highest_NQR_line_MHz": 6.31}, "Ni2": {"Vzz_1e21_V_per_m2": -0.43, "asymmetry": 0.0, "isotope": "61Ni", "quadrupole_coupling_size_MHz": 1.68, "highest_NQR_line_MHz": 0.841}, "Al1": {"Vzz_1e21_V_per_m2": -0.01}, "Al2": {"Vzz_1e21_V_per_m2": -0.41, "asymmetry": 0.0, "Vzz_axis": "along c (towards a neighbouring Ni)", "isotope": "27Al", "quadrupole_coupling_size_MHz": 1.45, "highest_NQR_line_MHz": 0.436}}}, "ground_state": {"method": "r²SCAN", "program": "our DFT code", "energy_above_hull_meV_per_atom": 75, "magnetic_order": "none"}, "notes_on_the_results": {"notes": ["By Löwdin's projections, Al1's p orbital along the axis of Vzz holds 0.77 electrons, and the two across it 0.76 each on average; Al2's p orbital along the axis of Vzz holds 0.83 electrons, and the two across it 0.79 each on average. These counts move charge from anions to cations, so they compare only between sites with like neighbours, and to about 0.03 electron. In our tests an imbalance of under 0.2 electron followed the gradient poorly.", "The gradient at Ni1 and Ni2 is less sure than the known error says. In our repeats of gradients over 0.3 × 10²¹ V/m² that passed our other checks, our DFT code's and VASP's sizes differed by over a quarter at 17 of 48 sites of Ni and 12 of 44 of Ir, against 4% of all others.", "At La, Ni1 and Ni2, a coarser mesh of k-points may change the gradient by up to a quarter, or by 0.04 × 10²¹ V/m² where it is small.", "At Al1 the asymmetry comes out as 0.00, with Vzz along c, and 27Al's coupling and highest NQR line as 0.045 and 0.013 MHz. Only Vzz is given as a value, and it shows only that the gradient is near zero, since in a metal so small a one may be mostly the k-mesh's noise."]}, "run_times": {"this_property": ["Our DFT code, r²SCAN single point with electric field gradients, 2 runs (10 atoms): 15 s (1,152 k-points) and 18 s (2,250 k-points) on 16 vCPUs (AMD EPYC).", "Our DFT code, r²SCAN single point (10 atoms, 486 k-points): 24 s on 4 vCPUs (Intel Xeon).", "Together these used 10 vCPU-minutes."]}}